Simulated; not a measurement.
{"formula": "C20H18CdN8O10", "space_group": "P-1", "property": "spin–orbit splittings at the band edges", "method": {"name": "r²SCAN with spin–orbit coupling", "program": "dft", "known_error": "In our tests on 11 semiconductors with no atom heavier than tellurium, r²SCAN's split-off energies were typically 5% under the measured ones (in Carrier and Wei, arXiv:cond-mat/0403409), while its gaps are usually too narrow, and its spin splittings have had only one test against measurement (Sakano et al., arXiv:1205.3005)."}, "notes": ["The bands, and so the gap, were made self-consistent with spin–orbit coupling, with no atom moved.", "The crystal has an inversion, which with time reversal keeps every level twofold, so no band's spins are split.", "Coordinates of k are in the reciprocal axes of the conventional cell."], "caution": "The crystal's structure or ground state is in some doubt; see the notes after the results.", "values": {"r²SCAN_gap_without_the_coupling_eV": 1.78, "r²SCAN_gap_with_the_coupling_eV": 1.78, "valence_top_at": "zone-boundary point k = (0.5, 0.5, 0.5)", "conduction_bottom_at": "near k = (0, 0, 0.29)", "valence_spin_splitting_meV": 0, "valence_spin_splitting_coefficient_α_eV_Å": 0, "conduction_spin_splitting_meV": 0, "conduction_spin_splitting_coefficient_α_eV_Å": 0}, "structure": {"cell": {"a": 6.928, "b": 8.047, "c": 11.098, "alpha": 82.52, "beta": 73.49, "gamma": 88.02}, "sites": [["Cd", "1a", 0, 0, 0], ["C", "2i", 0.1308, 0.6481, 0.5851], ["C", "2i", 0.1891, 0.1976, 0.5875], ["C", "2i", 0.2197, 0.8109, 0.7363], ["C", "2i", 0.2727, 0.7472, 0.621], ["C", "2i", 0.3265, 0.5596, 0.0824], ["C", "2i", 0.3315, 0.0878, 0.3896], ["C", "2i", 0.3588, 0.1785, 0.4838], ["C", "2i", 0.4019, 0.3829, 0.1022], ["C", "2i", 0.4246, 0.6534, 0.4265], ["C", "2i", 0.4564, 0.751, 0.5273], ["O", "2i", 0.0449, 0.3856, 0.357], ["O", "2i", 0.1577, 0.255, 0.9064], ["O", "2i", 0.2785, 0.9651, 0.0711], ["O", "2i", 0.4534, 0.3724, 0.672], ["O", "2i", 0.4922, 0.6715, 0.0175], ["N", "2i", 0.0465, 0.2126, 0.6707], ["N", "2i", 0.1689, 0.8596, 0.8342], ["N", "2i", 0.2314, 0.5952, 0.4697], ["N", "2i", 0.3139, 0.0116, 0.3117], ["H", "2i", 0.1653, 0.5251, 0.4205], ["H", "2i", 0.1787, 0.2764, 0.8157], ["H", "2i", 0.2189, 0.5663, 0.0261], ["H", "2i", 0.2721, 0.9628, 0.1604], ["H", "2i", 0.2891, 0.2717, 0.9189], ["H", "2i", 0.2541, 0.6051, 0.1728], ["H", "2i", 0.277, 0.2964, 0.1462], ["H", "2i", 0.3719, 0.8766, 0.039], ["H", "2i", 0.4961, 0.6234, 0.8377]], "relaxed_in": "r²SCAN+rVV10", "starting_structure": "a measured one from the Crystallography Open Database"}, "ground_state": {"method": "r²SCAN+rVV10", "program": "dft", "energy_above_hull_meV_per_atom": 275, "magnetic_order": "none"}, "notes_on_the_results": {"notes": ["Without the coupling, neither edge is a threefold level that lies clear of the other bands, so no split-off energy is given.", "The remaining notes are on the crystal's structure and ground state.", "Its volume ends 6% smaller than in the measured structure from which it began. The calculation leaves out thermal and zero-point expansion.", "In our tests on crystals of molecules, so narrow a gap in r²SCAN+rVV10 was typically 25 to 40% narrower than HSE06's, which may itself be too narrow."]}, "run_times": {"this_property": ["r²SCAN single point, 2 runs (57 atoms): 10 s (18 k-points) and 17 s (72 k-points) on 16 vCPUs.", "r²SCAN single point with band energies, 2 runs (57 atoms, 18 k-points): 11 s (bands at 22 k-points) and 19 s (bands at 54 k-points) on 16 vCPUs (AMD EPYC).", "r²SCAN+SOC single point with band energies (57 atoms, 18 k-points, with a search for the band edges over many further k-points): 56 s on 16 vCPUs (Intel Xeon).", "Together these used 30 vCPU-minutes."]}}